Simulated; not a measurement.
{"formula": "NpPt3", "space_group": "P6_3/mmc", "property": "orbital make-up of the electronic states", "method": {"name": "r²SCAN, with Löwdin's projections of the states", "program": "our DFT code", "known_error": "In our tests on 61 crystals, our DFT code and VASP agreed within 0.05 eV on a centre and 1 point on a share nine times in ten, but another choice of orbitals often changes a share by 10 to 60% of itself, and typically moves a centre by 0.1 eV, or by 0.3 for an early metal's d and 0.7 for a metal's p."}, "notes": ["Our DFT code projects the states on free atoms' orbitals, made orthogonal by Löwdin's method, and our own script averages over energy, so counts and shares are approximate.", "A shell's centre is the mean energy of the middle 80% of its filled states, over all its element's atoms, and its marks are the means around their 10% and 90% points. Its count includes its share of the bonds, so a formally empty shell has one too.", "Energies are from the Fermi level, and states are counted down to −12 eV, or −17 for Np 6d. A shell may have gaps between its marks, so its centre is a mean and needn't be a level. Weight in a distant band can pull a mark far out, and the centre too.", "In reality the 5f states of Np are much changed by spin–orbit coupling and by correlation, which are left out, so their figures are only a rough guide.", "Densities of states are of both spins, and are converged to about 5%, except beside narrow peaks and in dips. Those at the Fermi level are averaged over about 0.1 eV, so beside a steep edge they take in its tail.", "The rest of the states lies in shells that aren't named, such as most elements' outer s, or in no orbital, as between the atoms. Most metals' empty p shells aren't projected on, so their neighbours' counts and shares take in part of that weight.", "The d shell of Np is wide enough to take in part of the neighbours' states, so its weight in the filled states and at the Fermi level can be too high.", "These states are calculated without spin–orbit coupling, which would split Pt 5d.", "The remaining notes are on the crystal's structure and ground state.", "A partly filled 5f shell has several states in r²SCAN, and a calculation can end in one that is up to 0.1 eV per atom above the lowest, with another gap and another ranking of the magnetic orders. In our tests, r²SCAN's volumes for metals with moments on uranium, plutonium or americium ran from 6% too small to 15% too large.", "The ground state's moments on neptunium are the spins alone, without the orbital moments that spin–orbit coupling brings. The real moments on neptunium, and their order, may be quite different, and in many such metals they vanish.", "DFT can miss strong correlation in the 5f bands of neptunium, so the real states at the Fermi level may be quite different.", "r²SCAN can give a metal moments that are too large, or that the real one lacks, and can choose the wrong order."], "caution": "The crystal's structure or ground state is in some doubt; see the notes after the results.", "values": {"filled_shells": {"Np 6d": {"electrons_per_atom": 2.8, "centre_eV": -4.04, "lower_mark_eV": -6.3, "upper_mark_eV": -1.4}, "Np 5f": {"electrons_per_atom": 3.9, "centre_eV": -1.71, "lower_mark_eV": -3.7, "upper_mark_eV": -0.7}, "Pt 5d": {"electrons_per_atom": 8.9, "centre_eV": -3.55, "lower_mark_eV": -5.6, "upper_mark_eV": -1.4}}, "states_at_the_fermi_level_per_eV_per_atom": 0.33, "mean_states_per_eV_per_atom_in_ranges_from_the_fermi_level": {"−1.5 to 0 eV": 0.99, "−0.3 to 0 eV": 0.14, "0 to 0.3 eV": 1.29, "0 to 1.5 eV": 1.35}, "shares_at_the_fermi_level_percent": {"Np 5f": 72, "Pt 5d": 16, "Np 6d": 4, "the rest": 8}, "states_at_the_fermi_level_per_eV_per_atom_of_its_element": {"Np 6d": 0.047, "Np 5f": 0.97, "Pt 5d": 0.073}}, "structure": {"cell": {"a": 5.857, "c": 9.594}, "sites": [["Np", "2a", 0, 0, 0], ["Np", "2c", "1/3", "2/3", 0.25], ["Pt", "6g", 0.5, 0, 0], ["Pt", "6h", 0.827, 0.654, 0.25]], "relaxed_in": "r²SCAN", "starting_structure": "a calculated one from the Materials Project"}, "ground_state": {"method": "r²SCAN", "program": "our DFT code", "energy_above_hull_meV_per_atom": 0, "magnetic_order": "ferrimagnetic", "kind_of_order_is_decided_in_this_method": false}, "notes_on_the_results": {"notes": ["Within 1.5 eV of the Fermi level the density of states, per eV and atom and averaged over about 0.1 eV, is highest (2.95) at +1.45 eV. Within 1.5 eV of the Fermi level it is lowest (0.11) at −0.25 eV.", "The remaining notes are on the crystal's structure and ground state.", "The magnetic order is undecided, since the states that were compared may fill their orbitals differently.", "Spin–orbit coupling takes the ground state's density of states at the Fermi level from 0.33 to 0.42 per eV per atom."]}, "run_times": {"this_property": ["Our DFT code, r²SCAN single point with density of states (16 atoms, 196 k-points, 1,183-point k-mesh for the density of states, spin-polarised): 4.4 min on 16 vCPUs (AMD EPYC)."]}}